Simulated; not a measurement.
{"formula": "La12Rh6In", "space_group": "Im-3", "property": "optical response and colour of a metal", "method": {"name": "r²SCAN", "program": "dft", "known_error": "In our tests on 21 metals, its reflectance near 633 nm missed the measured one by 4 percentage points in the median, but by 19 to 28 in copper, TiN and AuAl₂, and in an earlier test by 38 in VN."}, "notes": ["The spectrum is that of independent particles, without local fields or spin–orbit coupling. The free electrons' damping isn't calculated, but taken as 0.1 eV. The transitions between bands are smeared by 0.1 eV, and their lifetimes, which would smooth peaks and dips, are left out.", "A reflectance is a flat surface's at normal incidence, and the colour is that of its mirror reflection in daylight. They and ε are means over polarisations. The film is free-standing and has that mean ε, and the sunlight is AM1.5G. The sphere is far smaller than the wavelength, and a value for a range is a mean over photon energy.", "r²SCAN misplaces the f levels of La, so the transitions from or to them are unreliable.", "The lowest plasmon is taken as the first energy at which ε₁ rises through zero with an ε₂ under 2, or under 5 if that zero is sharp. The strongest peak of energy loss can lie far higher. Over 8 eV ε₁ often grazes zero, so the plasmon can be many eV wide, and another zero could have counted. Its energy hasn't been tested against measurement."], "values": {"unscreened_plasma_energy_of_free_electrons_eV": 2.23, "lowest_plasmon_eV": 10.42, "interband_onset_eV": null, "reflectance_percent": {"450 nm": 49, "550 nm": 54, "633 nm": 56, "650 nm": 57}, "permittivity_at_633_nm": {"ε1": -3.3, "ε2": 18}, "interband_ε2": {"0.5 eV": 55, "0.75 eV": 45, "1 eV": 46, "1.25 eV": 37, "1.5 eV": 26, "2 eV": 18, "3 eV": 13, "5 eV": 6.8}, "plasmonic_quality_−ε1/ε2_at_633_nm": 0.18, "colour_CIELAB": {"L*": 78, "a*": 1, "b*": 5, "C*": 5}, "sunlight_absorbed_by_an_opaque_piece_percent": 41, "daylight_through_a_10_nm_film_percent": 27, "absorption_of_a_small_sphere_in_water_um2_per_um3": {"400 to 700 nm": 18, "700 to 1350 nm": 4.7}, "mean_interband_ε2_from_800_to_2500_nm": 41}, "structure": {"cell": {"a": 10.372}, "sites": [["La", "24g", 0, 0.1839, 0.3109], ["Rh", "12e", 0.1384, 0, 0.5], ["In", "2a", 0, 0, 0]], "relaxed_in": "r²SCAN", "starting_structure": "a calculated one from the Alexandria database"}, "ground_state": {"method": "r²SCAN", "program": "dft", "energy_above_hull_meV_per_atom": 19, "magnetic_order": "none"}, "notes_on_the_results": {"notes": ["The mean ε₁ first rises through zero at 0.60 eV, but with an ε₂ of 50 that is too damped to count as a plasmon. The lowest zero that is sharp, or has little loss, is the plasmon at 10.42 eV.", "The mean ε₂ of the transitions between bands is already over 1 at 0.3 eV, the lowest energy that is looked at, so no onset is given. A clear window, in which it stays under 1 just above the plasmon, is looked for only where the plasmon lies under 5 eV.", "The absorption of a small sphere of it in water has no strong, clear peak between 0.5 and 5 eV, but rises to 78 μm² per μm³ by 5 eV. The sphere's plasmon needs ε₁ near −3.5 and a small ε₂."]}, "run_times": {"this_property": ["r²SCAN single point with independent-particle optics (19 atoms, 5×5×5 k-mesh, 450 bands, k·p interpolation between the k-points): 8.7 min on 4 vCPUs (Intel Xeon)."]}}